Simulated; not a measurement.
{"material": "amorphous Y₀.₇Hf₀.₃O₁.₆₅ on 4H-SiC", "family": "amorphous insulators on GaN and silicon carbide", "design": {"channel": "4H-SiC", "host": "Y", "guest": "Hf", "share": 0.3, "nitrogen": 0}, "what": "one periodic stack of amorphous Y₀.₇Hf₀.₃O₁.₆₅ and 4H-SiC(0001), with two interfaces", "formula": "Hf10Y24C120H24O68Si120", "method": "Quenched from the melt with the learned potential PET-MAD, and partly relaxed in r²SCAN with the channel's inner planes held. The barriers use this stack's line-up, HSE06 edges for the channel, and dielectric-dependent PBE0 edges for the vibrating glass. The channel is two mirrored halves, whose backs are capped with hydrogen and face each other across a gap.", "check_against_measurements": {"summary": "Barriers for holes were compared with 18 photoemission values from three groups, mostly of simple oxides on GaN. A change of insulator within one group's values was 0.63 eV off, against 1.03 eV for predicting no change, but among the metal oxides alone it was hardly better than predicting no change. Barriers for electrons failed the same check (1.6 eV off, no better than no change), and oxynitrides, the interface's own dipole and the other properties are unchecked.", "properties": {"barrier for holes": {"bar": "missed, with an error in a change of 0.63 eV, where 0.5 was allowed and predicting no change gives 1.03", "least_change_taken_as_resolved": "0.65 eV"}}, "failed": {"barrier for electrons": "an error in a change of 1.63 eV, against a bar of 0.50 and 1.60 for predicting no change"}}, "known_limit": "Against 12 measured cases on GaN and SiC, ten of this method's conduction edges were within about 0.8 eV, as often high as low. MgO's was about 3 eV too low, and that of an oxide of Al and Ti 1.5 eV too high. So a change in the barrier for electrons between insulators was no better than predicting none.", "caveats": ["By our own rule, a cell is partly crystallised if its cations' strongest Bragg peak is over half a perfect crystal's. Glassy ones have 0.15 to 0.4 of it, and some lie between.", "The hybrid's gaps of these glasses can miss those of real films by about 2 eV either way. Silica's is 9.9 eV against a measured 8.9 (Afanas'ev and Stesmans, 2000), and MgO's barriers on GaN are 2.3 eV for holes and 0.1 for electrons, against a measured 1.2 and 2.8 (Supardan and colleagues, 2019)."], "quench_ps": 13.8, "partly_crystallised": false, "strongest_bragg_peak_of_the_cations": 0.404, "barriers_ev": {"electrons": 0.038, "holes": 2.72}, "r2scan_gap_at_one_k_point_ev": 2.109, "largest_force_left_ev_angstrom": 0.103, "structure_from_learned_potential": {"lattice_angstrom": [[9.228, 5.328, 0.0], [-9.228, 5.328, 0.0], [0.0, 0.0, 44.613]], "sites_fractional": [["Si", 0.005, 0.5075, 0.6142], ["Si", 0.1693, 0.8361, 0.6155], ["Si", 0.0016, 0.0072, 0.6148], ["Si", 0.1677, 0.3419, 0.6146], ["Si", 0.3339, 0.6709, 0.614], ["Si", 0.3361, 0.1718, 0.6136], ["Si", 0.4994, 0.5011, 0.6145], ["Si", 0.6688, 0.8357, 0.6145], ["Si", 0.5068, 0.0033, 0.6153], ["Si", 0.6725, 0.3352, 0.6143], ["Si", 0.8298, 0.6641, 0.6157], ["Si", 0.8368, 0.1711, 0.6146], ["C", 0.1693, 0.6721, 0.5998], ["C", 0.3362, 0.0027, 0.6012], ["C", 0.1682, 0.1722, 0.6004], ["C", 0.3353, 0.5046, 0.6001], ["C", 0.5023, 0.8354, 0.6004], ["C", 0.5044, 0.3368, 0.6005], ["C", 0.6666, 0.6678, 0.6006], ["C", 0.8347, 0.0032, 0.6005], ["C", 0.6701, 0.169, 0.6001], ["C", 0.8363, 0.5031, 0.6002], ["C", 0.0002, 0.836, 0.6022], ["C", 0.0009, 0.3384, 0.6001], ["Si", 0.167, 0.6677, 0.5578], ["Si", 0.3337, 0.0001, 0.5584], ["Si", 0.1666, 0.1675, 0.558], ["Si", 0.3337, 0.5008, 0.5579], ["Si", 0.5003, 0.8336, 0.558], ["Si", 0.5009, 0.334, 0.558], ["Si", 0.6666, 0.6667, 0.5581], ["Si", 0.8335, 0.0005, 0.558], ["Si", 0.6672, 0.167, 0.558], ["Si", 0.8338, 0.5005, 0.558], ["Si", 0.9999, 0.8337, 0.5587], ["Si", 0.9999, 0.3341, 0.558], ["C", 0.1667, 0.5, 0.5438], ["C", 0.3333, 0.8333, 0.5438], ["C", 0.1667, 1.0, 0.5438], ["C", 0.3333, 0.3333, 0.5438], ["C", 0.5, 0.6667, 0.5438], ["C", 0.5, 0.1667, 0.5438], ["C", 0.6667, 0.5, 0.5438], ["C", 0.8333, 0.8333, 0.5438], ["C", 0.6667, 1.0, 0.5438], ["C", 0.8333, 0.3333, 0.5438], ["C", 0.0, 0.6667, 0.5438], ["C", 0.0, 0.1667, 0.5438], ["Si", 0.1667, 0.5, 0.5014], ["Si", 0.3333, 0.8333, 0.5014], ["Si", 0.1667, 1.0, 0.5014], ["Si", 0.3333, 0.3333, 0.5014], ["Si", 0.5, 0.6667, 0.5014], ["Si", 0.5, 0.1667, 0.5014], ["Si", 0.6667, 0.5, 0.5014], ["Si", 0.8333, 0.8333, 0.5014], ["Si", 0.6667, 1.0, 0.5014], ["Si", 0.8333, 0.3333, 0.5014], ["Si", 0.0, 0.6667, 0.5014], ["Si", 0.0, 0.1667, 0.5014], ["C", 0.1667, 0.6667, 0.4873], ["C", 0.3333, 0.0, 0.4873], ["C", 0.1667, 0.1667, 0.4873], ["C", 0.3333, 0.5, 0.4873], ["C", 0.5, 0.8333, 0.4873], ["C", 0.5, 0.3333, 0.4873], ["C", 0.6667, 0.6667, 0.4873], ["C", 0.8333, 0.0, 0.4873], ["C", 0.6667, 0.1667, 0.4873], ["C", 0.8333, 0.5, 0.4873], ["C", 0.0, 0.8333, 0.4873], ["C", 0.0, 0.3333, 0.4873], ["Si", 0.1667, 0.6667, 0.4449], ["Si", 0.3333, 0.0, 0.4449], ["Si", 0.1667, 0.1667, 0.4449], ["Si", 0.3333, 0.5, 0.4449], ["Si", 0.5, 0.8333, 0.4449], ["Si", 0.5, 0.3333, 0.4449], ["Si", 0.6667, 0.6667, 0.4449], ["Si", 0.8333, 0.0, 0.4449], ["Si", 0.6667, 0.1667, 0.4449], ["Si", 0.8333, 0.5, 0.4449], ["Si", 0.0, 0.8333, 0.4449], ["Si", 0.0, 0.3333, 0.4449], ["C", 1.0, 0.5, 0.431], ["C", 0.1667, 0.8333, 0.431], ["C", 0.0, 0.0, 0.431], ["C", 0.1667, 0.3333, 0.431], ["C", 0.3333, 0.6667, 0.431], ["C", 0.3333, 0.1667, 0.431], ["C", 0.5, 0.5, 0.431], ["C", 0.6667, 0.8333, 0.431], ["C", 0.5, 1.0, 0.431], ["C", 0.6667, 0.3333, 0.431], ["C", 0.8333, 0.6667, 0.431], ["C", 0.8333, 0.1667, 0.431], ["Si", 1.0, 0.5, 0.3885], ["Si", 0.1667, 0.8333, 0.3885], ["Si", 0.0, 0.0, 0.3885], ["Si", 0.1667, 0.3333, 0.3885], ["Si", 0.3333, 0.6667, 0.3885], ["Si", 0.3333, 0.1667, 0.3885], ["Si", 0.5, 0.5, 0.3885], ["Si", 0.6667, 0.8333, 0.3885], ["Si", 0.5, 1.0, 0.3885], ["Si", 0.6667, 0.3333, 0.3885], ["Si", 0.8333, 0.6667, 0.3885], ["Si", 0.8333, 0.1667, 0.3885], ["C", 0.1667, 0.6667, 0.3744], ["C", 0.3333, 0.0, 0.3744], ["C", 0.1667, 0.1667, 0.3744], ["C", 0.3333, 0.5, 0.3744], ["C", 0.5, 0.8333, 0.3744], ["C", 0.5, 0.3333, 0.3744], ["C", 0.6667, 0.6667, 0.3744], ["C", 0.8333, 0.0, 0.3744], ["C", 0.6667, 0.1667, 0.3744], ["C", 0.8333, 0.5, 0.3744], ["C", 0.0, 0.8333, 0.3744], ["C", 0.0, 0.3333, 0.3744], ["H", 0.1667, 0.6667, 0.3504], ["H", 0.3333, 0.0, 0.3504], ["H", 0.1667, 0.1667, 0.3504], ["H", 0.3333, 0.5, 0.3504], ["H", 0.5, 0.8333, 0.3504], ["H", 0.5, 0.3333, 0.3504], ["H", 0.6667, 0.6667, 0.3504], ["H", 0.8333, 0.0, 0.3504], ["H", 0.6667, 0.1667, 0.3504], ["H", 0.8333, 0.5, 0.3504], ["H", 0.0, 0.8333, 0.3504], ["H", 0.0, 0.3333, 0.3504], ["Si", 0.9976, 0.5009, 0.0006], ["Si", 0.1671, 0.8323, 0.9983], ["Si", 0.9944, 0.996, 0.0025], ["Si", 0.167, 0.3381, 0.0005], ["Si", 0.3354, 0.6673, 0.0003], ["Si", 0.329, 0.1673, 0.9996], ["Si", 0.4995, 0.4993, 0.9994], ["Si", 0.6648, 0.8341, 0.0007], ["Si", 0.5033, 0.002, 0.9988], ["Si", 0.6649, 0.3344, 0.9998], ["Si", 0.8318, 0.6681, 0.9997], ["Si", 0.8344, 0.1734, 0.0003], ["C", 0.1667, 0.667, 0.0134], ["C", 0.3336, 0.0007, 0.0124], ["C", 0.1633, 0.1672, 0.0141], ["C", 0.3341, 0.501, 0.0144], ["C", 0.4992, 0.8352, 0.0142], ["C", 0.4972, 0.3319, 0.0135], ["C", 0.6654, 0.6673, 0.0141], ["C", 0.8308, 0.0022, 0.0144], ["C", 0.6657, 0.1683, 0.0141], ["C", 0.8315, 0.5008, 0.0141], ["C", 0.0015, 0.8327, 0.0141], ["C", 0.0008, 0.3369, 0.0145], ["Si", 0.1666, 0.6669, 0.0561], ["Si", 0.3335, 0.0001, 0.0557], ["Si", 0.1664, 0.167, 0.0566], ["Si", 0.3336, 0.5003, 0.0565], ["Si", 0.4998, 0.8338, 0.0564], ["Si", 0.4995, 0.333, 0.0561], ["Si", 0.6663, 0.6666, 0.0563], ["Si", 0.8326, 0.0004, 0.0567], ["Si", 0.6662, 0.1668, 0.0563], ["Si", 0.8329, 0.5001, 0.0564], ["Si", 0.0006, 0.8329, 0.0564], ["Si", 0.0002, 0.3341, 0.0567], ["C", 0.1667, 0.5, 0.0704], ["C", 0.3333, 0.8333, 0.0704], ["C", 0.1667, 1.0, 0.0704], ["C", 0.3333, 0.3333, 0.0704], ["C", 0.5, 0.6667, 0.0704], ["C", 0.5, 0.1667, 0.0704], ["C", 0.6667, 0.5, 0.0704], ["C", 0.8333, 0.8333, 0.0704], ["C", 0.6667, 1.0, 0.0704], ["C", 0.8333, 0.3333, 0.0704], ["C", 0.0, 0.6667, 0.0704], ["C", 0.0, 0.1667, 0.0704], ["Si", 0.1667, 0.5, 0.1129], ["Si", 0.3333, 0.8333, 0.1129], ["Si", 0.1667, 1.0, 0.1129], ["Si", 0.3333, 0.3333, 0.1129], ["Si", 0.5, 0.6667, 0.1129], ["Si", 0.5, 0.1667, 0.1129], ["Si", 0.6667, 0.5, 0.1129], ["Si", 0.8333, 0.8333, 0.1129], ["Si", 0.6667, 1.0, 0.1129], ["Si", 0.8333, 0.3333, 0.1129], ["Si", 0.0, 0.6667, 0.1129], ["Si", 0.0, 0.1667, 0.1129], ["C", 0.1667, 0.6667, 0.127], ["C", 0.3333, 0.0, 0.127], ["C", 0.1667, 0.1667, 0.127], ["C", 0.3333, 0.5, 0.127], ["C", 0.5, 0.8333, 0.127], ["C", 0.5, 0.3333, 0.127], ["C", 0.6667, 0.6667, 0.127], ["C", 0.8333, 0.0, 0.127], ["C", 0.6667, 0.1667, 0.127], ["C", 0.8333, 0.5, 0.127], ["C", 0.0, 0.8333, 0.127], ["C", 0.0, 0.3333, 0.127], ["Si", 0.1667, 0.6667, 0.1693], ["Si", 0.3333, 0.0, 0.1693], ["Si", 0.1667, 0.1667, 0.1693], ["Si", 0.3333, 0.5, 0.1693], ["Si", 0.5, 0.8333, 0.1693], ["Si", 0.5, 0.3333, 0.1693], ["Si", 0.6667, 0.6667, 0.1693], ["Si", 0.8333, 0.0, 0.1693], ["Si", 0.6667, 0.1667, 0.1693], ["Si", 0.8333, 0.5, 0.1693], ["Si", 0.0, 0.8333, 0.1693], ["Si", 0.0, 0.3333, 0.1693], ["C", 1.0, 0.5, 0.1833], ["C", 0.1667, 0.8333, 0.1833], ["C", 0.0, 0.0, 0.1833], ["C", 0.1667, 0.3333, 0.1833], ["C", 0.3333, 0.6667, 0.1833], ["C", 0.3333, 0.1667, 0.1833], ["C", 0.5, 0.5, 0.1833], ["C", 0.6667, 0.8333, 0.1833], ["C", 0.5, 1.0, 0.1833], ["C", 0.6667, 0.3333, 0.1833], ["C", 0.8333, 0.6667, 0.1833], ["C", 0.8333, 0.1667, 0.1833], ["Si", 1.0, 0.5, 0.2258], ["Si", 0.1667, 0.8333, 0.2258], ["Si", 0.0, 0.0, 0.2258], ["Si", 0.1667, 0.3333, 0.2258], ["Si", 0.3333, 0.6667, 0.2258], ["Si", 0.3333, 0.1667, 0.2258], ["Si", 0.5, 0.5, 0.2258], ["Si", 0.6667, 0.8333, 0.2258], ["Si", 0.5, 1.0, 0.2258], ["Si", 0.6667, 0.3333, 0.2258], ["Si", 0.8333, 0.6667, 0.2258], ["Si", 0.8333, 0.1667, 0.2258], ["C", 0.1667, 0.6667, 0.2399], ["C", 0.3333, 0.0, 0.2399], ["C", 0.1667, 0.1667, 0.2399], ["C", 0.3333, 0.5, 0.2399], ["C", 0.5, 0.8333, 0.2399], ["C", 0.5, 0.3333, 0.2399], ["C", 0.6667, 0.6667, 0.2399], ["C", 0.8333, 0.0, 0.2399], ["C", 0.6667, 0.1667, 0.2399], ["C", 0.8333, 0.5, 0.2399], ["C", 0.0, 0.8333, 0.2399], ["C", 0.0, 0.3333, 0.2399], ["H", 0.1667, 0.6667, 0.2639], ["H", 0.3333, 0.0, 0.2639], ["H", 0.1667, 0.1667, 0.2639], ["H", 0.3333, 0.5, 0.2639], ["H", 0.5, 0.8333, 0.2639], ["H", 0.5, 0.3333, 0.2639], ["H", 0.6667, 0.6667, 0.2639], ["H", 0.8333, 0.0, 0.2639], ["H", 0.6667, 0.1667, 0.2639], ["H", 0.8333, 0.5, 0.2639], ["H", 0.0, 0.8333, 0.2639], ["H", 0.0, 0.3333, 0.2639], ["O", 0.8936, 0.5915, 0.8169], ["Y", 0.8805, 0.1897, 0.8021], ["Y", 0.9106, 0.7992, 0.9239], ["O", 0.4883, 0.4254, 0.8273], ["Hf", 0.1752, 0.6553, 0.6843], ["Hf", 0.5202, 0.6214, 0.8066], ["O", 0.6598, 0.8394, 0.9639], ["Hf", 0.409, 0.7956, 0.7421], ["O", 0.1751, 0.8268, 0.9611], ["O", 0.4772, 0.7195, 0.8425], ["O", 0.1729, 0.0144, 0.7024], ["Y", 0.182, 0.204, 0.679], ["O", 0.0586, 0.3366, 0.8297], ["O", 0.1423, 0.0125, 0.9152], ["O", 0.6078, 0.2451, 0.7926], ["O", 0.8429, 0.175, 0.6514], ["O", 0.9686, 0.3894, 0.7749], ["O", 0.7888, 0.1136, 0.8503], ["O", 0.4848, 0.2294, 0.7076], ["O", 0.6887, 0.3386, 0.651], ["Y", 0.7185, 0.7564, 0.7449], ["O", 0.4965, 0.4984, 0.9632], ["O", 0.3265, 0.8413, 0.706], ["Y", 0.9568, 0.8306, 0.812], ["O", 0.7186, 0.8069, 0.9065], ["O", 0.7565, 0.1666, 0.7144], ["O", 0.4946, 0.4983, 0.6515], ["O", 0.4503, 0.9863, 0.7628], ["O", 0.718, 0.3591, 0.8524], ["Hf", 0.1143, 0.1539, 0.9414], ["O", 0.738, 0.7833, 0.8222], ["O", 0.3236, 0.604, 0.7138], ["Hf", 0.3604, 0.7821, 0.8696], ["O", 0.9869, 0.8228, 0.8673], ["O", 0.8354, 0.6775, 0.9638], ["O", 0.8168, 0.6509, 0.6522], ["O", 0.5909, 0.8478, 0.7166], ["O", 0.3039, 0.1587, 0.7795], ["Y", 0.9945, 0.2645, 0.8758], ["Y", 0.9636, 0.5924, 0.7458], ["Y", 0.698, 0.875, 0.8612], ["O", 0.1709, 0.8313, 0.6529], ["O", 0.0081, 0.09, 0.7931], ["Y", 0.3701, 0.0306, 0.6804], ["O", 0.5317, 0.7474, 0.7723], ["O", 0.5571, 0.945, 0.8897], ["O", 0.1661, 0.3356, 0.9635], ["O", 0.0103, 0.4549, 0.9001], ["O", 0.5127, 0.0051, 0.9615], ["O", 0.9567, 0.7993, 0.7639], ["Y", 0.6166, 0.4386, 0.6843], ["O", 0.0339, 0.7026, 0.7053], ["O", 0.6698, 0.8359, 0.6514], ["Y", 0.8628, 0.3477, 0.682], ["O", 0.0479, 0.4751, 0.7109], ["O", 0.3001, 0.4792, 0.7931], ["Y", 0.5126, 0.6567, 0.9341], ["O", 0.0016, 0.0195, 0.6521], ["Y", 0.3502, 0.0172, 0.9327], ["Y", 0.7652, 0.0043, 0.6872], ["O", 0.3056, 0.1597, 0.9625], ["Hf", 0.6716, 0.4354, 0.8129], ["Y", 0.142, 0.5494, 0.8068], ["Hf", 0.6045, 0.1494, 0.8683], ["Y", 0.6235, 0.2215, 0.74], ["O", 0.6345, 0.6175, 0.7086], ["Y", 0.9728, 0.8316, 0.6804], ["O", 0.8891, 0.9314, 0.7157], ["O", 0.1555, 0.1733, 0.8622], ["Hf", 0.1904, 0.0095, 0.8703], ["O", 0.7689, 0.4353, 0.7209], ["O", 0.2061, 0.6688, 0.7639], ["O", 0.2359, 0.8275, 0.8992], ["O", 0.3426, 0.6663, 0.9634], ["O", 0.3373, 0.1795, 0.6503], ["O", 0.655, 0.5677, 0.7816], ["O", 0.9535, 0.1222, 0.9136], ["Y", 0.2317, 0.2602, 0.815], ["O", 0.9936, 0.4999, 0.9632], ["Y", 0.1, 0.0386, 0.7462], ["Y", 0.7164, 0.0234, 0.932], ["O", 0.1708, 0.6684, 0.8473], ["Y", 0.1722, 0.4343, 0.7433], ["Y", 0.1765, 0.6397, 0.9315], ["Y", 0.4969, 0.67, 0.6805], ["O", 0.8377, 0.1898, 0.9641], ["O", 0.8476, 0.5733, 0.9102], ["O", 0.1451, 0.2418, 0.7256], ["O", 0.5192, 0.0058, 0.6514], ["O", 0.9822, 0.9872, 0.9651], ["O", 0.3259, 0.6715, 0.6511], ["Hf", 0.4, 0.059, 0.7987], ["O", 0.6723, 0.3408, 0.9632], ["O", 0.1667, 0.3532, 0.6506], ["O", 0.0193, 0.522, 0.6511], ["O", 0.4744, 0.0027, 0.8361], ["Hf", 0.8262, 0.4006, 0.9327], ["O", 0.2078, 0.9802, 0.8252], ["Y", 0.947, 0.5882, 0.8662], ["O", 0.3471, 0.6434, 0.9012], ["O", 0.727, 0.2189, 0.9073], ["O", 0.4116, 0.1186, 0.8853]]}, "structure_after_r2scan": {"lattice_angstrom": [[9.228, 5.328, 0.0], [-9.228, 5.328, 0.0], [0.0, 0.0, 44.613]], "sites_fractional": [["Si", 0.0037, 0.5038, 0.6139], ["Si", 0.1686, 0.8326, 0.615], ["Si", 0.0006, 0.0036, 0.6146], ["Si", 0.1671, 0.3385, 0.6145], ["Si", 0.333, 0.6676, 0.6136], ["Si", 0.3362, 0.1689, 0.6135], ["Si", 0.4984, 0.4983, 0.6139], ["Si", 0.6679, 0.833, 0.6142], ["Si", 0.5062, 0.0003, 0.6149], ["Si", 0.6718, 0.3322, 0.6138], ["Si", 0.8282, 0.6605, 0.6154], ["Si", 0.8359, 0.1677, 0.6145], ["C", 0.1683, 0.6687, 0.5997], ["C", 0.3355, 0.0, 0.6011], ["C", 0.168, 0.1692, 0.6006], ["C", 0.3343, 0.5016, 0.6], ["C", 0.5014, 0.8326, 0.6002], ["C", 0.5037, 0.3342, 0.6003], ["C", 0.6659, 0.6655, 0.6004], ["C", 0.8342, 0.0005, 0.6004], ["C", 0.6696, 0.1663, 0.5999], ["C", 0.8357, 0.5005, 0.6001], ["C", 0.9993, 0.8329, 0.6022], ["C", 0.0003, 0.3352, 0.6002], ["Si", 0.1669, 0.6671, 0.5577], ["Si", 0.3336, 0.9996, 0.5583], ["Si", 0.1666, 0.167, 0.5581], ["Si", 0.3335, 0.5003, 0.5578], ["Si", 0.5002, 0.833, 0.558], ["Si", 0.5009, 0.3335, 0.5579], ["Si", 0.6664, 0.6663, 0.5581], ["Si", 0.8333, 0.0, 0.558], ["Si", 0.6672, 0.1665, 0.5579], ["Si", 0.8338, 0.5, 0.5579], ["Si", 0.9997, 0.833, 0.5587], ["Si", 0.9997, 0.3336, 0.558], ["C", 0.1667, 0.5, 0.5438], ["C", 0.3333, 0.8333, 0.5438], ["C", 0.1667, 1.0, 0.5438], ["C", 0.3333, 0.3333, 0.5438], ["C", 0.5, 0.6667, 0.5438], ["C", 0.5, 0.1667, 0.5438], ["C", 0.6667, 0.5, 0.5438], ["C", 0.8333, 0.8333, 0.5438], ["C", 0.6667, 1.0, 0.5438], ["C", 0.8333, 0.3333, 0.5438], ["C", 0.0, 0.6667, 0.5438], ["C", 0.0, 0.1667, 0.5438], ["Si", 0.1667, 0.5, 0.5014], ["Si", 0.3333, 0.8333, 0.5014], ["Si", 0.1667, 1.0, 0.5014], ["Si", 0.3333, 0.3333, 0.5014], ["Si", 0.5, 0.6667, 0.5014], ["Si", 0.5, 0.1667, 0.5014], ["Si", 0.6667, 0.5, 0.5014], ["Si", 0.8333, 0.8333, 0.5014], ["Si", 0.6667, 1.0, 0.5014], ["Si", 0.8333, 0.3333, 0.5014], ["Si", 0.0, 0.6667, 0.5014], ["Si", 0.0, 0.1667, 0.5014], ["C", 0.1667, 0.6667, 0.4873], ["C", 0.3333, 0.0, 0.4873], ["C", 0.1667, 0.1667, 0.4873], ["C", 0.3333, 0.5, 0.4873], ["C", 0.5, 0.8333, 0.4873], ["C", 0.5, 0.3333, 0.4873], ["C", 0.6667, 0.6667, 0.4873], ["C", 0.8333, 0.0, 0.4873], ["C", 0.6667, 0.1667, 0.4873], ["C", 0.8333, 0.5, 0.4873], ["C", 0.0, 0.8333, 0.4873], ["C", 0.0, 0.3333, 0.4873], ["Si", 0.1667, 0.6667, 0.4449], ["Si", 0.3333, 0.0, 0.4449], ["Si", 0.1667, 0.1667, 0.4449], ["Si", 0.3333, 0.5, 0.4449], ["Si", 0.5, 0.8333, 0.4449], ["Si", 0.5, 0.3333, 0.4449], ["Si", 0.6667, 0.6667, 0.4449], ["Si", 0.8333, 0.0, 0.4449], ["Si", 0.6667, 0.1667, 0.4449], ["Si", 0.8333, 0.5, 0.4449], ["Si", 0.0, 0.8333, 0.4449], ["Si", 0.0, 0.3333, 0.4449], ["C", 1.0, 0.5, 0.431], ["C", 0.1667, 0.8333, 0.431], ["C", 0.0, 0.0, 0.431], ["C", 0.1667, 0.3333, 0.431], ["C", 0.3333, 0.6667, 0.431], ["C", 0.3333, 0.1667, 0.431], ["C", 0.5, 0.5, 0.431], ["C", 0.6667, 0.8333, 0.431], ["C", 0.5, 1.0, 0.431], ["C", 0.6667, 0.3333, 0.431], ["C", 0.8333, 0.6667, 0.431], ["C", 0.8333, 0.1667, 0.431], ["Si", 1.0, 0.5, 0.3885], ["Si", 0.1667, 0.8333, 0.3885], ["Si", 0.0, 0.0, 0.3885], ["Si", 0.1667, 0.3333, 0.3885], ["Si", 0.3333, 0.6667, 0.3885], ["Si", 0.3333, 0.1667, 0.3885], ["Si", 0.5, 0.5, 0.3885], ["Si", 0.6667, 0.8333, 0.3885], ["Si", 0.5, 1.0, 0.3885], ["Si", 0.6667, 0.3333, 0.3885], ["Si", 0.8333, 0.6667, 0.3885], ["Si", 0.8333, 0.1667, 0.3885], ["C", 0.1667, 0.6667, 0.3744], ["C", 0.3333, 0.0, 0.3744], ["C", 0.1667, 0.1667, 0.3744], ["C", 0.3333, 0.5, 0.3744], ["C", 0.5, 0.8333, 0.3744], ["C", 0.5, 0.3333, 0.3744], ["C", 0.6667, 0.6667, 0.3744], ["C", 0.8333, 0.0, 0.3744], ["C", 0.6667, 0.1667, 0.3744], ["C", 0.8333, 0.5, 0.3744], ["C", 0.0, 0.8333, 0.3744], ["C", 0.0, 0.3333, 0.3744], ["H", 0.1667, 0.6667, 0.3504], ["H", 0.3333, 0.0, 0.3504], ["H", 0.1667, 0.1667, 0.3504], ["H", 0.3333, 0.5, 0.3504], ["H", 0.5, 0.8333, 0.3504], ["H", 0.5, 0.3333, 0.3504], ["H", 0.6667, 0.6667, 0.3504], ["H", 0.8333, 0.0, 0.3504], ["H", 0.6667, 0.1667, 0.3504], ["H", 0.8333, 0.5, 0.3504], ["H", 0.0, 0.8333, 0.3504], ["H", 0.0, 0.3333, 0.3504], ["Si", 0.9972, 0.4988, 0.0008], ["Si", 0.1658, 0.8297, 0.9982], ["Si", 0.9934, 0.9939, 0.0023], ["Si", 0.1657, 0.3353, 0.0001], ["Si", 0.3347, 0.6653, 0.0002], ["Si", 0.3285, 0.1652, 0.9994], ["Si", 0.4981, 0.4966, 0.9995], ["Si", 0.6635, 0.8315, 0.0007], ["Si", 0.503, 1.0, 0.9988], ["Si", 0.6647, 0.333, 0.9995], ["Si", 0.8302, 0.6661, 0.9997], ["Si", 0.8333, 0.1715, 0.0], ["C", 0.1663, 0.6653, 0.0133], ["C", 0.3329, 0.9989, 0.0122], ["C", 0.1627, 0.1651, 0.0139], ["C", 0.3327, 0.4987, 0.0142], ["C", 0.4984, 0.8332, 0.0142], ["C", 0.4969, 0.3299, 0.0134], ["C", 0.6641, 0.6653, 0.0142], ["C", 0.8301, 0.0006, 0.0141], ["C", 0.6654, 0.1669, 0.0139], ["C", 0.8311, 0.4995, 0.014], ["C", 0.0005, 0.8309, 0.014], ["C", 0.0, 0.3346, 0.0144], ["Si", 0.1666, 0.6665, 0.0561], ["Si", 0.3334, 0.9997, 0.0556], ["Si", 0.1662, 0.1666, 0.0565], ["Si", 0.3332, 0.4998, 0.0564], ["Si", 0.4996, 0.8333, 0.0564], ["Si", 0.4994, 0.3325, 0.0561], ["Si", 0.6659, 0.6662, 0.0563], ["Si", 0.8323, 0.0001, 0.0565], ["Si", 0.6661, 0.1665, 0.0562], ["Si", 0.8327, 0.4997, 0.0563], ["Si", 0.0004, 0.8325, 0.0564], ["Si", 1.0, 0.3335, 0.0566], ["C", 0.1667, 0.5, 0.0704], ["C", 0.3333, 0.8333, 0.0704], ["C", 0.1667, 1.0, 0.0704], ["C", 0.3333, 0.3333, 0.0704], ["C", 0.5, 0.6667, 0.0704], ["C", 0.5, 0.1667, 0.0704], ["C", 0.6667, 0.5, 0.0704], ["C", 0.8333, 0.8333, 0.0704], ["C", 0.6667, 1.0, 0.0704], ["C", 0.8333, 0.3333, 0.0704], ["C", 0.0, 0.6667, 0.0704], ["C", 0.0, 0.1667, 0.0704], ["Si", 0.1667, 0.5, 0.1129], ["Si", 0.3333, 0.8333, 0.1129], ["Si", 0.1667, 1.0, 0.1129], ["Si", 0.3333, 0.3333, 0.1129], ["Si", 0.5, 0.6667, 0.1129], ["Si", 0.5, 0.1667, 0.1129], ["Si", 0.6667, 0.5, 0.1129], ["Si", 0.8333, 0.8333, 0.1129], ["Si", 0.6667, 1.0, 0.1129], ["Si", 0.8333, 0.3333, 0.1129], ["Si", 0.0, 0.6667, 0.1129], ["Si", 0.0, 0.1667, 0.1129], ["C", 0.1667, 0.6667, 0.127], ["C", 0.3333, 0.0, 0.127], ["C", 0.1667, 0.1667, 0.127], ["C", 0.3333, 0.5, 0.127], ["C", 0.5, 0.8333, 0.127], ["C", 0.5, 0.3333, 0.127], ["C", 0.6667, 0.6667, 0.127], ["C", 0.8333, 0.0, 0.127], ["C", 0.6667, 0.1667, 0.127], ["C", 0.8333, 0.5, 0.127], ["C", 0.0, 0.8333, 0.127], ["C", 0.0, 0.3333, 0.127], ["Si", 0.1667, 0.6667, 0.1693], ["Si", 0.3333, 0.0, 0.1693], ["Si", 0.1667, 0.1667, 0.1693], ["Si", 0.3333, 0.5, 0.1693], ["Si", 0.5, 0.8333, 0.1693], ["Si", 0.5, 0.3333, 0.1693], ["Si", 0.6667, 0.6667, 0.1693], ["Si", 0.8333, 0.0, 0.1693], ["Si", 0.6667, 0.1667, 0.1693], ["Si", 0.8333, 0.5, 0.1693], ["Si", 0.0, 0.8333, 0.1693], ["Si", 0.0, 0.3333, 0.1693], ["C", 1.0, 0.5, 0.1833], ["C", 0.1667, 0.8333, 0.1833], ["C", 0.0, 0.0, 0.1833], ["C", 0.1667, 0.3333, 0.1833], ["C", 0.3333, 0.6667, 0.1833], ["C", 0.3333, 0.1667, 0.1833], ["C", 0.5, 0.5, 0.1833], ["C", 0.6667, 0.8333, 0.1833], ["C", 0.5, 1.0, 0.1833], ["C", 0.6667, 0.3333, 0.1833], ["C", 0.8333, 0.6667, 0.1833], ["C", 0.8333, 0.1667, 0.1833], ["Si", 1.0, 0.5, 0.2258], ["Si", 0.1667, 0.8333, 0.2258], ["Si", 0.0, 0.0, 0.2258], ["Si", 0.1667, 0.3333, 0.2258], ["Si", 0.3333, 0.6667, 0.2258], ["Si", 0.3333, 0.1667, 0.2258], ["Si", 0.5, 0.5, 0.2258], ["Si", 0.6667, 0.8333, 0.2258], ["Si", 0.5, 1.0, 0.2258], ["Si", 0.6667, 0.3333, 0.2258], ["Si", 0.8333, 0.6667, 0.2258], ["Si", 0.8333, 0.1667, 0.2258], ["C", 0.1667, 0.6667, 0.2399], ["C", 0.3333, 0.0, 0.2399], ["C", 0.1667, 0.1667, 0.2399], ["C", 0.3333, 0.5, 0.2399], ["C", 0.5, 0.8333, 0.2399], ["C", 0.5, 0.3333, 0.2399], ["C", 0.6667, 0.6667, 0.2399], ["C", 0.8333, 0.0, 0.2399], ["C", 0.6667, 0.1667, 0.2399], ["C", 0.8333, 0.5, 0.2399], ["C", 0.0, 0.8333, 0.2399], ["C", 0.0, 0.3333, 0.2399], ["H", 0.1667, 0.6667, 0.2639], ["H", 0.3333, 0.0, 0.2639], ["H", 0.1667, 0.1667, 0.2639], ["H", 0.3333, 0.5, 0.2639], ["H", 0.5, 0.8333, 0.2639], ["H", 0.5, 0.3333, 0.2639], ["H", 0.6667, 0.6667, 0.2639], ["H", 0.8333, 0.0, 0.2639], ["H", 0.6667, 0.1667, 0.2639], ["H", 0.8333, 0.5, 0.2639], ["H", 0.0, 0.8333, 0.2639], ["H", 0.0, 0.3333, 0.2639], ["O", 0.8922, 0.5796, 0.8173], ["Y", 0.8792, 0.1781, 0.8021], ["Y", 0.9121, 0.7911, 0.9245], ["O", 0.4866, 0.4097, 0.8272], ["Hf", 0.1729, 0.6439, 0.6839], ["Hf", 0.5173, 0.6045, 0.8063], ["O", 0.6577, 0.834, 0.9639], ["Hf", 0.4074, 0.7833, 0.7416], ["O", 0.172, 0.8218, 0.9608], ["O", 0.4741, 0.705, 0.8419], ["O", 0.1717, 0.0056, 0.7018], ["Y", 0.1812, 0.1962, 0.6783], ["O", 0.0578, 0.3233, 0.8292], ["O", 0.1423, 0.0056, 0.915], ["O", 0.6071, 0.2344, 0.7922], ["O", 0.8421, 0.169, 0.6515], ["O", 0.9679, 0.3777, 0.7747], ["O", 0.7872, 0.0986, 0.8496], ["O", 0.4809, 0.22, 0.7072], ["O", 0.6872, 0.333, 0.6505], ["Y", 0.7134, 0.7392, 0.7445], ["O", 0.4941, 0.4915, 0.9634], ["O", 0.3262, 0.8303, 0.7055], ["Y", 0.9558, 0.8176, 0.812], ["O", 0.7182, 0.7934, 0.9063], ["O", 0.7482, 0.1565, 0.7136], ["O", 0.4925, 0.4939, 0.651], ["O", 0.45, 0.9737, 0.7627], ["O", 0.7184, 0.3441, 0.8521], ["Hf", 0.115, 0.148, 0.9413], ["O", 0.7347, 0.7659, 0.8219], ["O", 0.3205, 0.5919, 0.7133], ["Hf", 0.3594, 0.7685, 0.8697], ["O", 0.9877, 0.8113, 0.8666], ["O", 0.8299, 0.6738, 0.9639], ["O", 0.8135, 0.6454, 0.6519], ["O", 0.5909, 0.8385, 0.7165], ["O", 0.302, 0.1442, 0.7779], ["Y", 0.9931, 0.2508, 0.8756], ["Y", 0.9629, 0.5807, 0.7456], ["Y", 0.6969, 0.8596, 0.8612], ["O", 0.17, 0.8261, 0.6525], ["O", 0.0041, 0.0757, 0.7924], ["Y", 0.3685, 0.0207, 0.68], ["O", 0.5258, 0.7281, 0.7717], ["O", 0.5575, 0.9319, 0.8891], ["O", 0.1626, 0.3291, 0.9631], ["O", 0.0113, 0.4414, 0.9003], ["O", 0.5128, 0.0015, 0.9615], ["O", 0.9548, 0.7852, 0.7638], ["Y", 0.6089, 0.4278, 0.6834], ["O", 0.0328, 0.6927, 0.7051], ["O", 0.6691, 0.8318, 0.6513], ["Y", 0.858, 0.3402, 0.6815], ["O", 0.0449, 0.4639, 0.7107], ["O", 0.2976, 0.461, 0.7925], ["Y", 0.513, 0.6495, 0.9345], ["O", 0.0004, 0.0131, 0.652], ["Y", 0.3487, 0.0104, 0.9333], ["Y", 0.7675, 0.9973, 0.6872], ["O", 0.3048, 0.1551, 0.9622], ["Hf", 0.6717, 0.4234, 0.8133], ["Y", 0.144, 0.5364, 0.8065], ["Hf", 0.6025, 0.1349, 0.8684], ["Y", 0.6193, 0.2157, 0.7396], ["O", 0.6162, 0.5971, 0.7094], ["Y", 0.9741, 0.8227, 0.6795], ["O", 0.8841, 0.9129, 0.7152], ["O", 0.1528, 0.1608, 0.862], ["Hf", 0.1901, 0.9978, 0.8705], ["O", 0.7662, 0.4272, 0.7198], ["O", 0.2048, 0.6561, 0.7636], ["O", 0.2357, 0.8189, 0.8986], ["O", 0.3424, 0.6634, 0.9632], ["O", 0.3397, 0.175, 0.6504], ["O", 0.653, 0.5521, 0.7812], ["O", 0.951, 0.1103, 0.9134], ["Y", 0.2264, 0.2399, 0.8146], ["O", 0.9945, 0.4955, 0.9633], ["Y", 0.0961, 0.0244, 0.7453], ["Y", 0.7169, 0.0153, 0.9323], ["O", 0.1701, 0.6552, 0.8471], ["Y", 0.1694, 0.421, 0.7429], ["Y", 0.1746, 0.6323, 0.9317], ["Y", 0.4956, 0.6651, 0.6797], ["O", 0.8357, 0.1878, 0.9634], ["O", 0.8579, 0.5657, 0.9112], ["O", 0.1309, 0.2252, 0.7246], ["O", 0.5172, 0.0005, 0.651], ["O", 0.9811, 0.9844, 0.9649], ["O", 0.3246, 0.6664, 0.6507], ["Hf", 0.4009, 0.0493, 0.7981], ["O", 0.6727, 0.3372, 0.9628], ["O", 0.1664, 0.3474, 0.6507], ["O", 0.0161, 0.5158, 0.651], ["O", 0.4704, 0.9898, 0.8359], ["Hf", 0.8279, 0.3867, 0.9334], ["O", 0.2085, 0.9778, 0.8249], ["Y", 0.9484, 0.5761, 0.8666], ["O", 0.3449, 0.6322, 0.9014], ["O", 0.7249, 0.2073, 0.9069], ["O", 0.4114, 0.108, 0.8853]]}, "definitions": "The barrier for holes is the channel's valence edge less the insulator's, and that for electrons is the insulator's conduction edge less the channel's. By our own rule, the glass's valence edge passes over one filled level for every 20 anions, which in oxides usually puts it 0.2 to 0.7 eV under the highest, and with nitrogen can put it further. Its conduction edge passes over up to as many empty levels that are spread over fewer than ten atoms.", "run_times": ["r²SCAN and HSE06 on the channel's crystal (8 atoms): 8 s on 16 vCPUs (Intel Xeon).", "melt, quench and vibrations of the glass with PET-MAD, 6 runs (98 atoms): 1,055 to 2,148 s each on 4 vCPUs (AMD EPYC, Intel Xeon).", "r²SCAN relaxation of the glass in the DFT code, 6 runs (98 atoms): 150 to 453 s each on 16 vCPUs (AMD EPYC, Intel Xeon).", "levels of the glass in the DFT code, once with HSE06 and twice with dielectric-dependent PBE0, 6 runs (98 atoms): 297 to 705 s each on 16 vCPUs (AMD EPYC, Intel Xeon).", "melt and quench of the insulator on the channel with PET-MAD, 10 runs (270 atoms): 966 to 1,802 s each on 16 vCPUs (AMD EPYC, Intel Xeon).", "r²SCAN relaxation of the stack in the DFT code, 10 runs (366 atoms): 234 to 799 s each on 16 vCPUs (AMD EPYC, Intel Xeon)."]}